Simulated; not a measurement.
{"material": "amorphous Al₄₉Y₃₆Si₁₅ oxide", "family": "silicate glasses and oxynitrides", "design": {"base": "Al", "second": "Si", "second_percent": 15, "third": "Y", "third_percent": 36, "fourth": null, "fourth_percent": 0, "nitrogen": 0}, "nominal_atomic_percent": {"Al": 19.03, "O": 61.17, "Si": 5.83, "Y": 13.98}, "method": "The learned potential PET-MAD-S 1.6 cooled 6 melts of about 102 atoms (starting temperature 3400 to 3900 K) at 74 to 85 K/ps, with its pressure corrected to DFT's, to 45% of their starting temperature, and then to 300 K in a few ps. r²SCAN+rVV10 then relaxed each glass's atoms and volume at 0 K. Springs kept the hot anions from pairing. So fast a quench leaves more disorder than a real glass has, and the composition may really crystallise or unmix. VASP then calculated the cells in r²SCAN+rVV10 at one k-point, without spin. A cell counts as relaxed if no force is over 0.15 eV/Å. A learned potential proposes how the ions follow a strain or a field, and directions in which it slides are pinned. That can leave one cell's modulus a fifth too high. The moduli are Voigt's averages, an upper bound. Neighbours are counted within 1.32 times the cation's usual distance to its three nearest anions, and their means are over the cations. The mean bond length averages each kind of bond's median. The formation energy is from the elements' crystals and molecules, whose runs had their own cutoff and k-meshes, with no correction. The electrons' responses are plain r²SCAN's. The spectrum is of independent electrons on a finer mesh, with the empty bands raised by HSE06's shift. Tauc's line is fitted where α is 30,000 to 200,000 per cm, and no gap is given where it ends well below the cells' lowest transitions. The index is at 633 nm, from ε∞ in a finite field, with that spectrum's dispersion.", "check_against_measurements": {"summary": "Against measurements on dense films and bulk glasses of oxides and oxynitrides, this method's mean error, and its root-mean-square error in a change, were: density 1% low and 5% (45 cases); Young's modulus 18% low and 21% (29 cases); index 1% high and 3% (34 cases); dielectric constant κ 3% low and 37% (76 cases); Tauc gap 13% low and 23% (31 cases, and 1 with no value). Over amorphous materials of all sorts, they were 1% high and 2% for 50 bond lengths, and 1% high and 13% for 53 coordination numbers. No formation energy or thermal conductivity was compared.", "properties": {"density": {"bar": "met", "least_change_taken_as_resolved": "12%"}, "Young's modulus": {"bar": "missed, with an error in a change of 21% (23% among films), against a bar of 11% and 64% for predicting no change", "least_change_taken_as_resolved": "26%"}, "refractive index": {"bar": "missed, with an error in a change of 4.1% among films, against a bar of 3.5% and 19% for predicting no change", "least_change_taken_as_resolved": "7%"}, "dielectric constant κ": {"bar": "missed, with an error in a change of 37% (45% among films), against a bar of 15% and 90% for predicting no change", "least_change_taken_as_resolved": "57%"}, "Tauc gap": {"bar": "missed, with an error in a change of 23%, against a bar of 9% and 39% for predicting no change", "least_change_taken_as_resolved": "26%"}, "mean bond length": {"bar": "missed, with an error in a change of 2.7% among films, against a bar of 2% and 22% for predicting no change", "least_change_taken_as_resolved": "4%"}, "mean coordination number": {"bar": "missed, with an error in a change of 13% (15% among films), against a bar of 10% and 69% for predicting no change", "least_change_taken_as_resolved": "17%"}}}, "density_g_per_cm3": {"mean": 3.781, "standard_error": 0.034, "cells": 6}, "youngs_modulus_gpa": {"mean": 110.452, "standard_error": 4.58, "cells": 6}, "refractive_index": {"mean": 1.751, "standard_error": 0.006, "cells": 4}, "static_dielectric_constant": {"mean": 10.281, "standard_error": 0.221, "cells": 4}, "tauc_gap_ev": {"mean": 5.854, "standard_error": 0.046, "cells": 4}, "mean_coordination": {"mean": 5.05, "standard_error": 0.049, "cells": 6}, "mean_bond_length_angstrom": {"mean": 2.012, "standard_error": 0.003, "cells": 6}, "formation_energy_ev_per_atom": {"mean": -3.413, "standard_error": 0.006, "cells": 6}, "reuss_lower_bound_on_youngs_modulus_gpa": 102.479, "neighbours": {"Al": {"O": {"number": 4.308, "median_distance_angstrom": 1.781}}, "O": {"Al": {"number": 1.344, "median_distance_angstrom": 1.781}, "Si": {"number": 0.384, "median_distance_angstrom": 1.628}, "Y": {"number": 1.477, "median_distance_angstrom": 2.322}}, "Si": {"O": {"number": 4.0, "median_distance_angstrom": 1.628}}, "Y": {"O": {"number": 6.518, "median_distance_angstrom": 2.322}}}, "spectrum": {"note": "Near and below the gap it includes the defect states that so fast a quench leaves.", "photon_energy_ev": [4.9, 5.4, 5.9, 6.4, 6.9, 7.4, 7.9, 8.4, 8.9], "epsilon_2": [0.0, 0.013, 0.057, 0.179, 0.38, 0.834, 1.546, 2.239, 2.777]}, "notes_on_the_results": {"remarks": ["HSE06's highest filled and lowest empty levels at Γ, which may be a defect's, lie 5.04, 5.16, 5.00, 5.42 eV apart in the cells. It puts the six levels on each side of the gap 1.15 eV further apart, on average, than r²SCAN does.", "Tauc's line is fitted to the cells' mean r²SCAN spectrum of independent electrons, raised by that much, where α is 30,000 to 200,000 cm⁻¹. α first reaches 10,000 cm⁻¹ at 5.95 eV and 100,000 cm⁻¹ at 7.15 eV.", "The cells' own indices are 1.758, 1.749, 1.762, 1.735, and those cells' mean density is 3.759 g/cm³."]}, "run_times": ["melt and quench on the learned potential PET-MAD-S 1.6 (with VASP's single points, to correct its pressure), 6 runs (98 to 103 atoms): 3,761 to 7,733 s each on 4 vCPUs (AMD EPYC, Intel Xeon).", "r²SCAN+rVV10 relaxation in VASP, 6 runs (98 to 103 atoms): 472 to 958 s each on 16 vCPUs (AMD EPYC).", "r²SCAN response to a field in VASP, 4 runs (98 to 103 atoms): 957 to 2,070 s each on 16 vCPUs (AMD EPYC, Intel Xeon).", "r²SCAN+rVV10 force constants in VASP, 4 runs (98 to 103 atoms): 652 to 3,336 s each on 16 vCPUs (AMD EPYC, Intel Xeon).", "r²SCAN+rVV10 elastic constants in VASP, 6 runs (98 to 103 atoms): 709 to 3,607 s each on 16 vCPUs (AMD EPYC, Intel Xeon).", "HSE06 levels in VASP, 4 runs (98 to 103 atoms): 112 to 262 s each on 16 vCPUs (AMD EPYC, Intel Xeon).", "r²SCAN optical spectrum in VASP, 4 runs (98 to 103 atoms): 795 to 1,215 s each on 16 vCPUs (AMD EPYC)."]}